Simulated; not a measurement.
{"formula": "Cd5SeS4", "space_group": "R3m", "property": "point defect", "of": {"defect": "Tb on Cd's site", "site": ["Cd", "3a", 0, 0, 0.7976]}, "method": {"name": "HSE06 supercell at one k-point, with the atoms held where r²SCAN+rVV10 left them after a search in PBEsol, and corrected for its size, with the 4f electrons of Tb held in the core, as many as Tb³⁺ has", "program": "VASP 6.6.1, with our DFT code for the band gap and the permittivities, and pydefect 0.10.1 for the correction", "known_error": "This sort of defect wasn't checked systematically, but donors' levels deeper than 0.1 eV were 0.3 eV from measured ones on average, and anion vacancies' 0.5 eV; any level at which the 4f shell of Tb gains or loses an electron is missing, and so is any charge that needs one."}, "notes": ["The 4f electrons of Tb are held in the core, so any band edge, level or trapping that they would bring is left out.", "A DX centre isn't ruled out, since the search has missed that deep state of charge −1 in other such donors. Only the nearest neighbours are listed, so longer bonds may be left out.", "A shallow level's depth isn't the hybrid's own, since the model takes its mass and permittivity from the study in r²SCAN.", "The remaining notes are on the crystal's structure and ground state.", "The gap in r²SCAN+rVV10 is typically 20 to 30% too narrow, by our tests."], "structure": {"cell": {"a": 4.171, "c": 51.133}, "sites": [["Cd", "3a", 0, 0, 0], ["Cd", "3a", 0, 0, 0.1965], ["Cd", "3a", 0, 0, 0.3987], ["Cd", "3a", 0, 0, 0.5955], ["Cd", "3a", 0, 0, 0.7976], ["Se", "3a", 0, 0, 0.6471], ["S", "3a", 0, 0, 0.0494], ["S", "3a", 0, 0, 0.2461], ["S", "3a", 0, 0, 0.4483], ["S", "3a", 0, 0, 0.8472]], "relaxed_in": "r²SCAN+rVV10", "starting_structure": "a calculated one from the Alexandria database"}, "values": {"host_band_gap_eV": 1.71, "stable_charges": [1, 0], "transition_levels": [{"charges": "+1/0", "above_valence_band_eV": 1.69, "below_conduction_band_eV": 0.02, "kind": "shallow donor"}]}, "ground_state": {"method": "r²SCAN+rVV10", "program": "our DFT code", "energy_above_hull_meV_per_atom": 7, "magnetic_order": "none"}, "notes_on_the_results": {"notes": ["Charges from +1 to −1 were calculated, in a supercell of 70 atoms whose images lie 11.0 Å apart. There, at one k-point, VASP relaxed ten defect structures with PBEsol, and then, with r²SCAN+rVV10, the best at each charge that the defect held. A relaxation stops, often at its first step in the second functional, once it is predicted to gain under 4 meV more in the first or 8 meV in the second, and that gain is counted. One that runs out of steps may have up to 50 meV left. The size correction (after Kumagai and Oba) uses a static permittivity of 9.1 to 9.2 by axis. Of three sites it is on the one that is lowest at a charge of +1, by 0.01 and 0.30 eV in PBEsol. Its other charges were started only there, and on another site its levels may differ. Of the five sites that Cd has, only three were calculated.", "VASP then ran HSE06 on two of the defect's structures and on the perfect cell, with the atoms held. Those are the states that were stable in r²SCAN or might become so, and the hybrid hasn't tested any other charge. The valence-band top is the perfect cell's highest level, moved by r²SCAN's step from its k-point to the true top, and the gap of 1.7 eV is HSE06's by our DFT code.", "As the Fermi level rises through the gap, the defect's charge goes from +1 to 0. (+1/0) is shallow: no deeper state of its electron was found, and a hydrogen-like model with a calculated band mass of 0.15 free-electron masses binds it by roughly 0.024 eV. No negative state was found to be stable in the gap.", "Counting from the valence-band top, the study from r²SCAN+rVV10's energies, in the same gap, has (+1/0) shallow, about 0.024 eV from its own band's edge by a hydrogen-like model.", "At a charge of +1, it has 4 S at 2.61 Å, where Cd had 4 S at 2.54 Å."]}, "run_times": {"this_property": ["Our DFT code, r²SCAN single point, 2 runs (10 atoms): 5 s (49 k-points) and 12 s (196 k-points) on 4 vCPUs (Intel Xeon).", "Our DFT code, r²SCAN single point with band energies, 3 runs (10 atoms): from 11 s (100 k-points, bands at 4 k-points) to 26 s (49 k-points, bands at 3 k-points) on 4 vCPUs (Intel Xeon), summing to 53 s.", "Our DFT code, HSE06 single point (10 atoms, 100 k-points): 60 s on 16 vCPUs (Intel Xeon).", "Our DFT code, r²SCAN DFPT Γ-point phonons, permittivity and Born charges with their ground state (10 atoms, 121 k-points, 864-point k-mesh for the field's response in a reduced basis): 24 min on 16 vCPUs (Intel Xeon).", "pydefect, finite-size charge corrections, 10 runs: 2 to 3 s each on 4 vCPUs (Intel Xeon), summing to 22 s.", "Its runs, timed or not, include those on the perfect crystal, and the semilocal search for the defect's structures."]}}